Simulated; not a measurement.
{"formula": "BaRuO3", "space_group": "R-3m", "property": "the optical frequencies, with the atoms that move in each", "method": {"name": "lattice dynamics at Γ, starting from the crystal as relaxed in r²SCAN+D3", "program": "our DFT code", "run_in": "r²SCAN+D3", "as_run": ["Our DFT code calculated the vibrations at Γ from displacements in r²SCAN+D3, for the relaxed crystal, in its magnetic order and averaged over that order's domains."], "in_general": "The harmonic frequencies at the zone centre of the primitive cell are calculated in the ground state's own method and magnetic order, for a metal or an insulator. They leave out the longitudinal shift, anharmonicity and the rest of the zone, so they can't show that a crystal is stable. Against 15 or more crystals' measurements, r²SCAN's and HSE06's highest frequency was typically 2 or 3% off, more if soft. Our DFT code gives the force constants, or VASP the forces on displaced atoms, from which our own scripts take them. The scripts impose the crystal's symmetry and the acoustic sum rule, and find the modes.", "caveats": ["The ground state's runs didn't search the filling of the open d or f shell, so a state of lower energy, perhaps with a gap, may have been missed."]}, "notes": ["Our DFT code calculated the vibrations at Γ from displacements in r²SCAN+D3, for the relaxed crystal, in its magnetic order and averaged over that order's domains."], "structure": {"cell": {"a": 5.747, "c": 21.49}, "sites": [["Ba", "3a", 0, 0, 0], ["Ba", "6c", 0, 0, 0.2178], ["Ru", "3b", 0, 0, 0.5], ["Ru", "6c", 0, 0, 0.3833], ["O", "9e", 0.5, 0, 0], ["O", "18h", 0.157, 0.843, 0.5584]], "relaxed_in": "r²SCAN+D3", "starting_structure": "a calculated one from the Materials Project"}, "values": {"lowest_optical_vibration_at_Γ_in_cm⁻¹": 70, "highest_vibration_at_Γ_without_the_longitudinal_shift_in_cm⁻¹": 643}, "notes_on_the_results": {"notes": ["Optical vibrations at Γ in cm⁻¹, each with the element that has the largest share of its kinetic energy: 70 (×2, 50% O), 75 (64% Ba), 88 (99% Ba), 89 (87% Ba), 105 (×2, 98% Ba), 119 (×2, 67% Ba), 126 (×2, 55% Ba), 166 (100% O), 173 (82% Ru), 200 (100% O), 207 (×2, 58% Ru), 228 (×2, 57% Ru), 289 (84% Ru), 293 (×2, 72% O), 307 (100% O), 309 (×2, 91% O), 311 (88% O), 343 (×2, 91% O), 400 (×2, 100% O), 412 (×2, 94% O), 430 (79% O), 503 (86% O), 534 (×2, 87% O), 552 (×2, 78% O), 596 (85% O), 621 (×2, 98% O), 623 (98% O), 643 (98% O).", "Each element's frequency in cm⁻¹, if one of its atoms moved in every primitive cell, all in step, with the other atoms held, as a root mean square over sites and directions: Ba 96, Ru 279 and O 417. The root mean square of all the frequencies at Γ, with the three acoustic ones as zero, is 349 cm⁻¹."]}, "run_times": {"this_calculation": ["Our DFT code, r²SCAN+D3 finite-difference Γ-point phonons with their ground state (15 atoms, 486 k-points, spin-polarised): 37 min on 16 vCPUs (AMD EPYC)."]}}